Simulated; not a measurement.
{"formula": "VPdPt2", "space_group": "P4/mmm", "property": "electric field gradients and quadrupole couplings", "method": {"name": "r²SCAN", "program": "our DFT code", "known_error": "These runs use our DFT code's usual PAW data, as the ground state did."}, "notes": ["The gradients are for atoms at rest. Vzz is the tensor's principal value of largest size. A coupling is the size of eQVzz/h, for the isotope's tabulated quadrupole moment Q (Stone, IAEA, INDC(NDS)-0833, 2021).", "Spin–orbit coupling is left out, which can move the gradients at and beside Pt. In our tests it moved some heavy elements' by next to nothing, and Bi's in Bi₂Se₃ by over half.", "We haven't compared a gradient at Pt with measurement, so the known error doesn't cover it.", "The gradients are those of the magnetic state, whose order, uneven filling of the orbitals or slight distortion can give a site a gradient or an asymmetry that the structure's symmetry forbids. Where it makes a site's atoms differ, the largest is given. An NQR line leaves out the hyperfine field of that order, which would split it.", "The remaining notes are on the crystal's structure and ground state.", "r²SCAN can give a metal moments that are too large, or that the real one lacks, and can choose the wrong order."], "caution": "Some of these results are doubtful; see the notes after them.", "structure": {"cell": {"a": 3.895, "c": 3.877}, "sites": [["V", "1a", 0, 0, 0], ["Pd", "1c", 0.5, 0.5, 0], ["Pt", "2e", 0, 0.5, 0.5]], "relaxed_in": "r²SCAN", "starting_structure": "a calculated one from the Alexandria database"}, "values": {"sites": {"V": {"Vzz_1e21_V_per_m2": -0.72, "asymmetry": 0.0, "isotope": "51V", "quadrupole_coupling_size_MHz": 0.902, "highest_NQR_line_MHz": 0.193}, "Pd": {"Vzz_1e21_V_per_m2": -3.28, "asymmetry": 0.0, "isotope": "105Pd", "quadrupole_coupling_size_MHz": 52.4, "highest_NQR_line_MHz": 15.7}, "Pt": {"Vzz_1e21_V_per_m2": -6.91, "asymmetry": 0.33, "Vzz_axis": "at right angles to c"}}}, "ground_state": {"method": "r²SCAN", "program": "our DFT code", "energy_above_hull_meV_per_atom": 15, "magnetic_order": "ferromagnetic"}, "notes_on_the_results": {"notes": ["By Löwdin's projections in our DFT code, Pt's d orbitals hold 8.97 electrons, and dxy + dx²−y² − (dxz + dyz)/2 − dz² is +0.02, with z along the axis of Vzz. These counts move charge from anions to cations, so they compare only between sites with like neighbours, and to about 0.03 electron. A positive imbalance makes Vzz more positive, but uneven p orbitals, which aren't counted, often outweigh it.", "The gradient at Pd and Pt is what is left of large parts that cancel. In our repeats of gradients over 0.3 × 10²¹ V/m² that passed our other checks, our DFT code's and VASP's sizes differed by over a quarter at 3 of 36 sites of Pd.", "At V and Pd, a coarser mesh of k-points may change the gradient by up to a quarter, or by 0.04 × 10²¹ V/m² where it is small."]}, "run_times": {"this_property": ["Our DFT code, r²SCAN single point with electric field gradients (4 atoms, 16,758 k-points, spin-polarised): 93 s on 16 vCPUs (Intel Xeon).", "Our DFT code, r²SCAN single point with electric field gradients on a coarser k-mesh as a check (4 atoms, 6,656 k-points, spin-polarised): 2.7 min on 4 vCPUs (Intel Xeon).", "Our DFT code, r²SCAN single point (4 atoms, 3,456 k-points, spin-polarised): 1.7 min on 4 vCPUs (AMD EPYC).", "Together these used 42 vCPU-minutes."]}}